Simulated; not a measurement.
{"formula": "Ca4IrGa3", "space_group": "Pmm2", "property": "surface energy and work function", "of": {"face": "(0 0 1)", "terminations": ["Ca, with Ga at 0.83 Å and Ir at 2.04 Å beneath it as cut", "Ca, with Ga at 0.85 Å and Ga at 2.30 Å beneath it as cut"]}, "method": {"name": "r²SCAN on a slab", "program": "dft", "known_error": "In our r²SCAN tests, work functions were 0.2 eV too low on average and up to 0.7 (37 faces of 16 crystals), and five elements' mean surface energies within 21% of measurement; compounds' are untested."}, "notes": ["The surface stress is rough: in our test on one face of a metal, it went from 0.8 to 1.9 N/m with the mesh and the thickness.", "The slab's two sides differ, so its energy and stress are their means, and any pair of numbers is in the order of the terminations.", "The slab is bare and stoichiometric. A learned potential (PET-OMat) chose its cut and starting positions, from which r²SCAN relaxed it, with its middle held. A reconstruction may have been missed, and no other thickness was tried.", "The values leave out spin–orbit coupling."], "values": {"mean_surface_energy_J_per_m2": 0.49, "work_function_eV": [2.19, 2.66], "mean_tensile_surface_stress_averaged_over_directions_N_per_m": 0.3, "outer_atoms_move_out_from_slab_middle_A": [{"Ca": -0.11}, {"Ca": -0.02}]}, "structure": {"cell": {"a": 4.306, "b": 4.272, "c": 10.95}, "sites": [["Ca", "1a", 0, 0, 0], ["Ca", "1b", 0, 0.5, 0.2996], ["Ca", "1c", 0.5, 0, 0.5254], ["Ca", "1d", 0.5, 0.5, 0.7992], ["Ir", "1a", 0, 0, 0.7116], ["Ga", "1b", 0, 0.5, 0.6012], ["Ga", "1c", 0.5, 0, 0.222], ["Ga", "1d", 0.5, 0.5, 0.0899]], "relaxed_in": "r²SCAN", "starting_structure": "a calculated one from the Alexandria database", "slab": {"atoms": 8, "thickness_A": 10.9, "surface_cell": {"a": 4.31, "b": 4.27, "gamma": 90.0}}}, "ground_state": {"method": "r²SCAN", "program": "dft", "energy_above_hull_meV_per_atom": 37, "magnetic_order": "none"}, "notes_on_the_results": {"notes": ["The cut breaks 21.7 Ca–Ca (3.91 Å) and 10.9 Ca–Ga (3.30 to 3.32 Å) bonds per nm², for the two new faces together."]}, "run_times": {"this_property": ["The learned potential PET-OMat, first guess at the structure, which DFT may not use (8 atoms): 6 s on 4 vCPUs (AMD EPYC).", "The learned potential PET-OMat, screening and relaxations of candidate slabs, 3 runs (at most 112 atoms): from 27 s (1 face) to 2.6 min (12 faces) on 16 vCPUs, summing to 3.7 min.", "r²SCAN relaxation in a fixed cell, 3 runs (cell with vacuum): from 13 s (8 atoms, 81 k-points, 4 steps) to 1.7 min (24 atoms, 36 k-points, 7 steps) on 16 vCPUs, summing to 2.7 min.", "r²SCAN single point (8 atoms, 169 k-points, cell with vacuum): 36 s on 4 vCPUs (Intel Xeon).", "r²SCAN single point, 5 runs: from 16 s to 38 s (both of those: 8 atoms, 1,040 k-points) on 16 vCPUs, summing to 2.4 min.", "Together these used 2.4 vCPU-hours.", "These runs were for 3 cuts of its faces together."]}}